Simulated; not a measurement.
{"formula": "LaLuO3", "space_group": "R-3c", "property": "relaxed structure and formation energy", "method": {"name": "r²SCAN", "program": "dft", "known_error": "On oxides and halides in our tests, it missed measured formation enthalpies by 0.07 eV per atom and volumes by 1% on average. Its competing phases and elements may have used one too. Put on one zero, their energies agreed within 0.13 meV per atom in nine of ten, but about one magnetic run in fifty ended in another state."}, "notes": ["The hull is built from a list of measured and predicted phases of these elements, in the same method. Most of those were relaxed by a learned potential and then loosely by DFT, which in a few left the potential's cell as it was.", "The formation energy is relative to double hcp La, hcp Lu (ferromagnetic in r²SCAN, unlike the real metal; the moments lower that metal by about 25 meV per Lu atom) and O₂ molecules.", "The gap in r²SCAN is typically 20 to 30% too narrow, by our tests."], "caution": "Some of these results are doubtful; see the notes after them.", "structure": {"cell": {"a": 5.962, "c": 14.367}, "sites": [["La", "6a", 0, 0, 0.25], ["Lu", "6b", 0, 0, 0], ["O", "18e", 0.3905, 0, 0.25]], "relaxed_in": "r²SCAN", "before_relaxation": {"source": "a calculated one from the Open Quantum Materials Database", "space_group": "R-3c", "cell": {"a": 5.914, "c": 14.218}, "sites": [["La", "6a", 0, 0, 0.25], ["Lu", "6b", 0, 0, 0], ["O", "18e", 0.3912, 0, 0.25]]}}, "values": {"formation_energy_eV_per_atom": -3.738, "energy_above_hull_meV_per_atom": 45, "cohesive_energy_eV_per_atom": 7.09, "band_gap_eV": 4.35, "gap_is_direct": true, "least_direct_gap_eV": 4.35, "density_g_per_cm3": 8.15, "volume_Å3_per_atom": 14.74, "magnetic_order": "none", "dimensions_of_bonding": 3, "is_polar": false, "nearest_neighbours_Å": {"Lu–O": 2.2, "La–O": 2.33}, "neighbours": {"La": "9 O (3 at 2.33 and 6 at 3.02 Å)", "Lu": "6 O at 2.20 Å [LuO₆ octahedron, angles 87 to 93°]", "O": "2 Lu at 2.20 Å and 3 La (1 at 2.33 and 2 at 3.02 Å)"}, "shortest_distances_of_other_pairs_Å": {"La–Lu": 3.59}, "lowest_mixture_of_other_formulas": [{"formula": "La2O3", "space_group": "P-3m1", "share_of_atoms": 0.5, "formation_energy_eV_per_atom": -3.683, "structure_is_from": "the Materials Project"}, {"formula": "Lu2O3", "space_group": "Ia-3", "share_of_atoms": 0.5, "formation_energy_eV_per_atom": -3.86, "structure_is_from": "the Materials Project"}], "energy_above_that_mixture_meV_per_atom": 33}, "measured": ["Measured on LaLuO3 (Pnma): optical gap 5.6 eV (at an unstated temperature, on a single crystal).", "Measured on LaLuO3 (perovskite, Pnma): optical gap 5.6 eV."], "notes_on_the_results": {"notes": ["A learned potential took the relaxation's first steps, and DFT finished it. Its relaxation looked for no distortion of lower symmetry, except any that an order of spins or orbitals brings. A separate calculation of its harmonic phonons, in the same method, gave an imaginary mode. That may mean that the crystal would distort at 0 K. These values are for the structure as given.", "Through its 9 O, La shares faces with 2 Lu, edges with 6 La and 6 Lu, and corners with 6 La. Through its 6 O, Lu shares faces with 2 La, edges with 6 La, and corners with 6 Lu (Lu–O–Lu 145°).", "The crystal lies 45 meV per atom above another structure of this formula, one from the Materials Project in space group Pnma. That structure has a formation energy of −3.783 eV per atom and 14.6 Å³ per atom, and is listed with 20 atoms in its primitive cell. On its own mesh of k-points, that structure's gap is 4.6 eV in r²SCAN. The Materials Project or the COD lists a sample in that space group.", "No moments survive from a start with parallel spins.", "The band gap is direct, at Γ. The conduction bands are as low at a point near k = (0, 0, 0.29), to within 0.01 eV. Here k is in the reciprocal axes of the conventional cell."]}, "run_times": {"relaxation_and_ground_state": ["The learned potential PET-MAD, first guess at the structure, which DFT may not use (10 atoms): 19 s on 4 vCPUs (Intel Xeon).", "r²SCAN single point, 2 runs (10 atoms): 10 s (4×4×4 k-mesh, spin-polarised) and 12 s (7×7×7 k-mesh) on 4 vCPUs (AMD EPYC).", "r²SCAN relaxation (10 atoms, 4×4×4 k-mesh, 5 steps): 9 s on 4 vCPUs (AMD EPYC).", "r²SCAN single point with band energies, 2 runs (10 atoms, 4×4×4 k-mesh): 7 s (bands at 61 k-points) and 8 s (bands at 26 k-points) on 4 vCPUs (AMD EPYC).", "Together these used 4.3 vCPU-minutes."]}}